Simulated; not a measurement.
{"formula": "Li3NiCr3S8", "space_group": "R-3m", "property": "band gap", "method": {"name": "HSE06, without phonons or spin–orbit coupling", "program": "dft", "known_error": "In our tests on 44 magnetic insulators of 3d metals, HSE06 missed the measured gap, mostly an edge of absorption, by 0.7 eV on average, and was usually too wide."}, "notes": ["Whether the gap is direct is judged in the zone of the magnetic cell, which is twice as large as the crystal's primitive cell and folds its bands.", "HSE06 can open a false gap in a magnetic chalcogenide, pnictide or intermetallic compound of V, Cr, Fe, Co or Ni that is really a metal, or make a real gap far too wide: in one of our tests three times the measured one.", "The remaining notes are on the crystal's structure and ground state.", "A non-collinear magnetic order, of which none was calculated, may be lower.", "r²SCAN can choose the wrong magnetic order, or give one to a crystal that really has none."], "caution": "The crystal's structure or ground state is in some doubt; see the notes after the results.", "values": {"band_gap_eV": 0.8, "gap_type": "indirect, but nearly direct", "least_direct_gap_eV": 0.81}, "structure": {"cell": {"a": 6.887, "c": 18.044}, "sites": [["Li", "9d", 0.5, 0, 0.5], ["Ni", "3a", 0, 0, 0], ["Cr", "9e", 0.5, 0, 0], ["S", "6c", 0, 0, 0.258], ["S", "18h", 0.1601, 0.8399, 0.0711]], "relaxed_in": "r²SCAN", "starting_structure": "a calculated one, made by putting other elements into a structure from the Materials Project or the Crystallography Open Database and relaxing it with the learned potential PET-OMat"}, "ground_state": {"method": "r²SCAN", "program": "dft", "energy_above_hull_meV_per_atom": 48, "band_gap_eV": 0.31, "magnetic_order": "antiferromagnetic"}, "notes_on_the_results": {"notes": ["The remaining notes are on the crystal's structure and ground state.", "In its magnetic order, a distortion shifts atoms by up to 0.02 Å, which is averaged out in the structure that is given."]}, "run_times": {"this_property": ["HSE06 single point with band energies, 2 runs (30 atoms, 18 k-points, bands at 6 k-points, spin-polarised): 3.9 to 4.0 min each on 16 vCPUs (Intel Xeon).", "PBEsol+U single point, 6 runs (30 atoms, 8 k-points, spin-polarised): 13 to 25 s each on 4 vCPUs (Intel Xeon), summing to 2.0 min.", "PBEsol+U search for the lowest filling of the orbitals (30 atoms, 8 k-points, spin-polarised, light settings): 2.9 min on 4 vCPUs (Intel Xeon).", "Together these used 2.4 vCPU-hours."]}}